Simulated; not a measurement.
{"formula": "GaTe", "space_group": "C2/m", "property": "the optical frequencies, with the atoms that move in each", "method": {"name": "lattice dynamics at Γ, starting from the crystal as relaxed in HSEsol", "program": "our DFT code", "run_in": "HSEsol", "as_run": ["Our DFT code calculated the vibrations at Γ by perturbation theory in HSEsol, for the relaxed crystal. The force constants come from a coarser k-mesh than usual, and are corrected by the change that r²SCAN shows between the two."], "in_general": "The harmonic frequencies at the zone centre of the primitive cell are calculated in the ground state's own method and magnetic order, for a metal or an insulator. They leave out the longitudinal shift, anharmonicity and the rest of the zone, so they can't show that a crystal is stable. Against 15 or more crystals' measurements, r²SCAN's and HSE06's highest frequency was typically 2 or 3% off, more if soft. Our DFT code gives the force constants, or VASP the forces on displaced atoms, from which our own scripts take them. The scripts impose the crystal's symmetry and the acoustic sum rule, and find the modes."}, "notes": ["Our DFT code calculated the vibrations at Γ by perturbation theory in HSEsol, for the relaxed crystal. The force constants come from a coarser k-mesh than usual, and are corrected by the change that r²SCAN shows between the two."], "structure": {"cell": {"a": 17.604, "b": 4.059, "c": 10.525, "beta": 105.48}, "sites": [["Ga", "4i", 0.0629, 0, 0.0835], ["Ga", "4i", 0.26, 0, 0.6978], ["Ga", "4i", 0.3616, 0, 0.5821], ["Te", "4i", 0.0422, 0, 0.3259], ["Te", "4i", 0.3393, 0, 0.325], ["Te", "4i", 0.3454, 0, 0.9457]], "relaxed_in": "HSEsol", "starting_structure": "a measured one from the Crystallography Open Database"}, "values": {"lowest_optical_vibration_at_Γ_in_cm⁻¹": 40, "highest_vibration_at_Γ_without_the_longitudinal_shift_in_cm⁻¹": 290}, "notes_on_the_results": {"notes": ["Optical vibrations at Γ in cm⁻¹, each with the element that has the largest share of its kinetic energy: 40 (65% Te), 43 (65% Te), 44 (62% Te), 53 (64% Te), 53 (70% Te), 57 (62% Te), 66 (65% Te), 67 (65% Te), 70 (62% Te), 75 (62% Te), 91 (80% Te), 93 (59% Te), 110 (93% Te), 116 (92% Te), 117 (97% Te), 147 (51% Te), 157 (57% Te), 165 (57% Ga), 170 (65% Ga), 172 (63% Ga), 174 (63% Ga), 176 (64% Ga), 181 (64% Ga), 181 (64% Ga), 184 (71% Ga), 202 (72% Ga), 211 (70% Ga), 215 (76% Ga), 218 (73% Ga), 221 (79% Ga), 272 (96% Ga), 281 (95% Ga), 290 (93% Ga). In a polar crystal these are the transverse frequencies.", "Each element's frequency in cm⁻¹, if one of its atoms moved in every primitive cell, all in step, with the other atoms held, as a root mean square over sites and directions: Ga 181 and Te 119. The root mean square of all the frequencies at Γ, with the three acoustic ones as zero, is 153 cm⁻¹."]}, "run_times": {"this_calculation": ["Our DFT code, HSEsol DFPT Γ-point phonons with their ground state (12 atoms, 15 k-points): 36 min on 16 vCPUs (Intel Xeon).", "Our DFT code, r²SCAN DFPT Γ-point phonons with their ground state, 2 runs (12 atoms): 10 min (15 k-points) and 33 min (60 k-points) on 16 vCPUs (Intel Xeon).", "Together these used 21 vCPU-hours."]}}